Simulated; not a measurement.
{"formula": "Zn2Si2SbAs3", "space_group": "C2", "property": "surface energy and band edges", "of": {"face": "(1 0 0)", "terminations": ["half a plane of SbAs, with ZnSi at 1.45 Å beneath it as cut", "half a plane of SbAs, with ZnSi at 1.45 Å beneath it as cut"]}, "method": {"name": "r²SCAN on a slab, with HSE06 for the band edges that are marked so", "program": "dft", "known_error": "In our tests on ten faces, ionisation energies were on average 0.4 eV off in HSE06 and 0.8 in r²SCAN, and up to 1.1 and 1.7 too low (MgO), and seven faces' affinities 0.3 and 0.4 eV off on average, and up to 0.9 and 1.2; the surface energy is untested."}, "notes": ["The band edges are the crystal's own, and leave out the face's states in the gap, which either side may hold.", "The cut leaves half of one plane on each side, and a face that ends in a whole plane can have very different values.", "The cut breaks 3.1 Si–As (2.37 Å), 3.1 Si–Sb (2.55 Å), 3.1 Zn–As (2.44 Å) and 3.1 Zn–Sb (2.60 Å) bonds per nm², for the two new faces together.", "The slab's two sides end in the same planes, but their atoms may lie differently, so its energy and stress are their means, and any pair of numbers has one for each.", "The slab is bare and stoichiometric. A learned potential (PET-OMat) chose its cut and starting positions, from which r²SCAN relaxed it, with its middle held. A reconstruction may have been missed.", "The values leave out spin–orbit coupling."], "caution": "Some of these results are doubtful; see the notes after them.", "structure": {"cell": {"a": 12.498, "b": 5.71, "c": 5.738, "beta": 116.67}, "sites": [["Zn", "4c", 0.1306, 0, 0.8673], ["Si", "4c", 0.1291, 0.5255, 0.3906], ["Sb", "2a", 0, 0.2702, 0], ["As", "2b", 0, 0.755, 0.5], ["As", "4c", 0.2499, 0.2658, 0.7359]], "relaxed_in": "r²SCAN", "starting_structure": "a calculated one, made by putting other elements into a structure from the Materials Project or the Crystallography Open Database and relaxing it with the learned potential PET-OMat", "slab": {"atoms": 64, "thickness_A": 22.3, "surface_cell": {"a": 5.74, "b": 11.42, "gamma": 90.0}}}, "values": {"mean_surface_energy_J_per_m2": 0.85, "ionisation_energy_eV": [5.21, 5.21], "electron_affinity_eV": [4.18, 4.18], "ionisation_energy_hse06_eV": [5.42, 5.42], "electron_affinity_hse06_eV": [4.04, 4.04], "empty_surface_states_below_conduction_bottom_eV": 0.46, "mean_tensile_surface_stress_averaged_over_directions_N_per_m": 1.5, "outer_atoms_move_out_from_slab_middle_A": [{"Sb": 0.09, "As": 0.08}, {"Sb": 0.09, "As": 0.08}]}, "ground_state": {"method": "r²SCAN", "program": "dft", "energy_above_hull_meV_per_atom": 32, "magnetic_order": "none"}, "notes_on_the_results": {"notes": ["Relaxing moves Si atoms by up to 1.2 Å, so the values are of a face that has rearranged, and may no longer end as it was cut.", "Another cut of this face, which the learned potential puts about as low or lower, wasn't calculated to the end or failed a check.", "The remaining notes are on the crystal's structure and ground state.", "Without spin–orbit coupling, a narrow gap in r²SCAN of a compound of Sb, Te, Hg or Tl can be too wide as well as too narrow."]}, "run_times": {"this_property": ["The learned potential PET-OMat, first guess at the structure, which DFT may not use (8 atoms): 9 s on 4 vCPUs (AMD EPYC).", "The learned potential PET-OMat, screening and relaxations of candidate slabs, 3 runs (at most 128 atoms): from 49 s (1 face) to 2.7 min (15 faces) on 16 vCPUs (AMD EPYC), summing to 4.5 min.", "r²SCAN single point, 17 runs: from 15 s (40 atoms, 9 k-points, cell with vacuum) to 2.1 min (32 atoms, 100 k-points, cell with vacuum) on 16 vCPUs (AMD EPYC), summing to 14 min.", "r²SCAN single point, 6 runs: from 10 s (8 atoms, 54 k-points) to 44 s (48 atoms, 3 k-points, cell with vacuum) on 4 vCPUs (AMD EPYC), summing to 2.4 min.", "r²SCAN relaxation in a fixed cell, 2 runs (cell with vacuum): 3.6 min (24 atoms, 9 k-points, 5 steps) and 6.0 min (48 atoms, 6 k-points, 6 steps) on 4 vCPUs.", "r²SCAN single point, 4 runs: from 21 s (8 atoms, 225 k-points) to 95 s (48 atoms, 8 k-points, cell with vacuum) on 4 vCPUs, summing to 3.7 min.", "r²SCAN relaxation in a fixed cell, 6 runs (cell with vacuum): from 24 s (24 atoms, 9 k-points, 6 steps) to 85 s (64 atoms, 8 k-points, 8 steps) on 16 vCPUs (AMD EPYC), summing to 5.3 min.", "r²SCAN single point with band energies, 4 runs (cell with vacuum): from 79 s (40 atoms, 25 k-points, bands at 20 k-points) to 2.9 min (64 atoms, 15 k-points, bands at 22 k-points) on 16 vCPUs (AMD EPYC), summing to 7.3 min.", "r²SCAN single point with band energies, 2 runs (8 atoms, bands at 1 k-point): 8 s (48 k-points) and 12 s (75 k-points) on 4 vCPUs (AMD EPYC).", "HSE06 single point with band energies (8 atoms, 75 k-points, bands at 2 k-points): 70 s on 16 vCPUs (AMD EPYC).", "HSE06 single point, 4 runs (cell with vacuum): from 62 s (24 atoms, 9 k-points) to 2.7 min (48 atoms, 6 k-points) on 16 vCPUs (AMD EPYC), summing to 6.3 min.", "Together these used 11 vCPU-hours.", "These runs were for 5 cuts of its faces together."]}}